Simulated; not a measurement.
{"formula": "C3H14F2N2O13S2U2", "space_group": "P2_1", "property": "refractive index and optical absorption", "method": {"name": "r²SCAN+rVV10 by independent particles, moved to HSE06's gap, without excitons, local fields, phonons or spin–orbit coupling", "program": "dft", "known_error": "In our tests on 54 crystals with direct gaps over 1.2 eV, it missed the refractive index measured below the gap by 3% on average, while Abbe numbers were about a quarter too high, and absorption near the edge was often only half the measured."}, "notes": ["Local fields would lower the index and the absorption most for light polarised perpendicular to its layers. In our tests on four layered semiconductors, that index less the one within the layers was 0.2 to 0.6 too high, so a large birefringence may be half the real one, and a small one many times too small or of the wrong sign. With an empty 5f shell, the real absorption can begin far under HSE06's gap. UO₃'s begins about 1 eV under it (Wei et al., Chem. Sci. 16, 6744, 2025), and uranyl salts absorb from 2.5 eV (Skrodzki et al., Sci. Rep. 8, 11629, 2018), though our HSE06 gives UO₂F₂ a gap of 5.0 eV. If p, d or f levels of uranium form a band edge, spin–orbit coupling mixes them, which can brighten a weak or forbidden transition, though not one that parity forbids, and can shrink the spread between polarisations. r²SCAN+rVV10 misplaces the f levels of uranium, so the transitions from or to them are unreliable.", "The onsets share the error of HSE06's gap.", "Coordinates of k are in the reciprocal axes of the conventional cell.", "The remaining notes are on the crystal's structure and ground state.", "Where empty 5f levels set the gap, that in r²SCAN+rVV10 can be far narrower than a hybrid functional's, and we haven't tested it against measurement.", "With spin–orbit coupling a gap in r²SCAN+rVV10 is usually too narrow, so it needn't be nearer the real one than the gap without."], "caution": "Some of these results are doubtful; see the notes after them.", "structure": {"cell": {"a": 6.757, "b": 8.027, "c": 14.348, "beta": 96.06}, "sites": [["N", "2a", 0.1223, -0.0025, 0.2348], ["N", "2a", 0.2493, 0.9655, 0.7551], ["H", "2a", 0.0488, 0.4243, 0.6598], ["H", "2a", 0.0833, 0.2198, 0.8412], ["H", "2a", 0.0818, 0.6706, 0.2588], ["H", "2a", 0.1452, 0.8876, 0.7202], ["H", "2a", 0.1303, 0.115, 0.2635], ["H", "2a", 0.1163, 1.0058, 0.1632], ["H", "2a", 0.1875, 0.4784, 0.767], ["H", "2a", 0.2024, 0.1386, 0.6459], ["H", "2a", 0.2349, 0.9576, 0.825], ["H", "2a", 0.2493, 0.9345, 0.2592], ["H", "2a", 0.2601, 0.3737, 0.2112], ["H", "2a", 0.3701, 0.2025, 0.7421], ["H", "2a", 0.3926, 0.9222, 0.7466], ["H", "2a", 0.311, 0.4429, 0.312], ["U", "2a", 0.3855, 0.7104, 0.4883], ["U", "2a", 0.4025, 0.7758, 0.0195], ["C", "2a", 0.061, 0.2294, 0.7648], ["C", "2a", 0.0568, 0.411, 0.7356], ["C", "2a", 0.2282, 0.1412, 0.7221], ["O", "2a", 0.0211, 0.2528, 0.3537], ["O", "2a", 0.0715, 0.8395, 0.4949], ["O", "2a", 0.0886, 0.9208, 0.0265], ["O", "2a", 0.0662, 0.3201, 0.1229], ["O", "2a", 0.1466, 0.5093, 0.4224], ["O", "2a", 0.1668, 0.5823, 0.0618], ["O", "2a", 0.2516, 0.3273, 0.9863], ["O", "2a", 0.2614, 0.2465, 0.4919], ["O", "2a", 0.363, 0.7016, 0.9027], ["O", "2a", 0.3782, 0.7918, 0.3722], ["O", "2a", 0.3679, 0.3876, 0.2614], ["O", "2a", 0.3813, 0.6253, 0.6015], ["O", "2a", 0.4407, 0.8473, 0.1373], ["S", "2a", 0.0894, 0.334, 0.4423], ["S", "2a", 0.0997, 0.4099, 0.0376], ["F", "2a", 0.4273, 0.0308, 0.9443], ["F", "2a", 0.4548, 0.9685, 0.5541]], "relaxed_in": "r²SCAN+rVV10", "starting_structure": "a measured one from the Crystallography Open Database"}, "values": {"refractive_index_at_long_wavelengths": 1.65, "electronic_permittivity": 2.74, "refractive_index_at_589_nm": 1.68, "refractive_index_at_589_nm_by_polarisation": {"along b": 1.64, "along a": 1.66, "perpendicular to the ab plane": 1.72}, "birefringence_at_long_wavelengths": 0.078, "birefringence_at_589_nm": 0.075, "abbe_number": 42, "onset_of_direct_absorption_at_1_per_μm_eV": 4.44, "onset_above_band_gap_eV": 0.02, "onset_of_direct_absorption_at_10_per_μm_eV": 4.59, "direct_absorption_at_589_nm_per_μm": 0, "efficiency_of_an_ideal_solar_cell_0.5_μm_thick_by_direct_absorption_percent": 0.0}, "ground_state": {"method": "r²SCAN+rVV10", "program": "dft", "energy_above_hull_meV_per_atom": 74, "magnetic_order": "none"}, "notes_on_the_results": {"notes": ["Every transition is moved up by 1.78 eV, which makes the least direct gap 4.43 eV, as in HSE06. That is also its band gap, to within 0.02 eV.", "The transition across r²SCAN+rVV10's least direct gap, at the zone-boundary point k = (0.5, 0, 0), is weak: its Kane energy 2|p|²/m is 0.06 eV, as a mean over polarisations. That is summed over the 2 transitions within about 0.03 eV of the lowest. No transition at that point up to 3.0 eV higher has a mean Kane energy of 1 eV.", "Some polarisation reaches 1 per μm at 4.43 eV, and at 4.56 eV all of them do, a spread of 0.14 eV. The first polarisation lies along b and the last nearly perpendicular to the ab plane, 90° apart.", "Up to 11 eV, the mean ε₂, smoothed by 0.1 eV, has peaks of 1.2 at 4.7 eV, 0.71 at 6.7 eV and 1.7 at 8.7 eV.", "Spin–orbit coupling, which is left out, narrows the least direct gap by 0.26 eV, and may move the onsets by as much.", "A uranyl group also absorbs light from about 2.5 eV (Skrodzki et al., 2018, Sci. Rep. 8, 11629), by an excitation within the group, which a band gap leaves out.", "The remaining notes are on the crystal's structure and ground state.", "The ground state's band edges weren't searched for again with spin–orbit coupling, so its gap with that may be too wide."]}, "run_times": {"this_property": ["HSE06 single point with band energies (76 atoms, 18 k-points, bands at 6 k-points): 13 min on 32 vCPUs (AMD EPYC).", "r²SCAN+rVV10 single point with independent-particle optics (76 atoms, 24 k-points, 12-point k-mesh for the optics, 402 bands, k·p interpolation between the k-points): 1.8 min on 16 vCPUs (AMD EPYC).", "r²SCAN+rVV10 single point with independent-particle optics (76 atoms, 24 k-points, 1 k-point for the optics, 155 empty bands): 2.9 min on 16 vCPUs (AMD EPYC).", "Together these used 8.1 vCPU-hours."]}}